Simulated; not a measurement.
{"formula": "Gd3CoAlS7", "space_group": "P6_3", "property": "a calculation that gave no result", "of": {"calculation": "a calculation of field gradients", "settings": {"element": "Al", "spin_orbit": false}}, "method": {"name": "a calculation of field gradients, for the crystal as relaxed in r²SCAN", "program": "dft"}, "notes": ["The remaining notes are on the crystal's structure and ground state.", "r²SCAN can choose the wrong magnetic order, or give one to a crystal that really has none."], "caution": "The crystal's structure or ground state is in some doubt; see the notes after the results.", "structure": {"cell": {"a": 9.683, "c": 6.156}, "sites": [["Gd", "6c", 0.154, 0.377, 0], ["Co", "2a", 0, 0, 0.3243], ["Al", "2b", "1/3", "2/3", 0.4249], ["S", "2b", "1/3", "2/3", 0.7867], ["S", "6c", 0.0919, 0.5698, 0.2732], ["S", "6c", 0.0998, 0.2334, 0.5886]], "relaxed_in": "r²SCAN", "starting_structure": "a calculated one from the Open Quantum Materials Database"}, "ground_state": {"method": "r²SCAN", "program": "dft", "energy_above_hull_meV_per_atom": 21, "magnetic_order": "ferrimagnetic", "kind_of_order_is_decided_in_this_method": false}, "notes_on_the_results": {"notes": ["The electrons settled in another state when they were calculated again.", "The remaining notes are on the crystal's structure and ground state.", "The magnetic order is undecided, since the lowest states are too close to rank with confidence.", "In its magnetic order, a distortion shifts atoms by up to 0.02 Å, which is averaged out in the structure that is given.", "Without a U, the gap in r²SCAN of a compound with moments on an open d shell can be several times too narrow."]}, "run_times": {"this_calculation": ["r²SCAN single point with electric field gradients, 2 runs (24 atoms, 288 k-points, spin-polarised): 6.6 to 9.7 min each on 16 vCPUs (AMD EPYC)."]}}